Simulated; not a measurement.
{"formula": "La6Sb3AsP2", "space_group": "C2/m", "property": "Bader charges", "method": {"name": "r²SCAN+rVV10, with Bader's analysis of the density", "program": "our DFT code", "known_error": "In our tests on over 100 crystals, our DFT code's and VASP's mean charges of an element differed by 0.01 e in the median, and by about 0.3 e at most, in perchlorates, where our DFT code's match a calculation with all the electrons."}, "notes": ["A Bader charge is not an oxidation state: in a salt it's usually smaller, and in an alloy it also counts how the atoms share the space.", "Our own script averages the atoms' charges, and gives any maximum of the density on a bond between two like atoms of a non-metal or metalloid to those atoms.", "Electrons between the atoms, as in an electride, count as an atom's unless the density has a maximum there.", "The values leave out spin–orbit coupling."], "structure": {"cell": {"a": 19.481, "b": 4.447, "c": 8.949, "beta": 103.77}, "sites": [["La", "4i", 0.164, 0, 0.5954], ["La", "4i", 0.1712, 0, 0.0722], ["La", "4i", 0.495, 0, 0.257], ["Sb", "2a", 0, 0, 0], ["Sb", "4i", 0.3339, 0, 0.6672], ["As", "2c", 0, 0, 0.5], ["P", "4i", 0.3328, 0, 0.166]], "relaxed_in": "r²SCAN+rVV10", "starting_structure": "a calculated one from the Alexandria database"}, "values": {"mean_charges_e": {"La": 1.64, "Sb": -1.56, "As": -1.69, "P": -1.75}, "mean_basin_volumes_Å3": {"La": 23.5, "Sb": 43.0, "As": 36.5, "P": 34.9}}, "ground_state": {"method": "r²SCAN+rVV10", "program": "our DFT code", "energy_above_hull_meV_per_atom": 26, "magnetic_order": "none"}, "run_times": {"this_property": ["Our DFT code, r²SCAN+rVV10 single point with Bader charges (12 atoms, 270 k-points): 26 s on 16 vCPUs (AMD EPYC)."]}}